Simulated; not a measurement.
{"formula": "Ba2PtBi5", "space_group": "I4mm", "property": "Bader charges", "method": {"name": "r²SCAN+rVV10, with Bader's analysis of the density", "program": "our DFT code", "known_error": "In our tests on over 100 crystals, our DFT code's and VASP's mean charges of an element differed by 0.01 e in the median, and by about 0.3 e at most, in perchlorates, where our DFT code's match a calculation with all the electrons."}, "notes": ["A Bader charge is not an oxidation state: in a salt it's usually smaller, and in an alloy it also counts how the atoms share the space.", "Our own script averages the atoms' charges, and gives any maximum of the density on a bond between two like atoms of a non-metal or metalloid to those atoms.", "Electrons between the atoms, as in an electride, count as an atom's unless the density has a maximum there.", "The values leave out spin–orbit coupling."], "values": {"mean_charges_e": {"Ba": 1.25, "Pt": -0.96, "Bi": -0.31}, "mean_basin_volumes_Å3": {"Ba": 28.8, "Pt": 31.6, "Bi": 36.9}}, "structure": {"cell": {"a": 7.123, "c": 10.788}, "sites": [["Ba", "4b", 0, 0.5, 0], ["Pt", "2a", 0, 0, 0.1801], ["Bi", "2a", 0, 0, 0.4579], ["Bi", "8c", 0.2376, 0.2376, 0.7467]], "relaxed_in": "r²SCAN+rVV10", "starting_structure": "a calculated one from the Alexandria database"}, "ground_state": {"method": "r²SCAN+rVV10", "program": "our DFT code", "energy_above_hull_meV_per_atom": 129, "magnetic_order": "none"}, "notes_on_the_results": {"notes": ["The remaining notes are on the crystal's structure and ground state.", "Spin–orbit coupling takes the ground state's density of states at the Fermi level from 0.38 to 0.46 per eV per atom."]}, "run_times": {"this_property": ["Our DFT code, r²SCAN+rVV10 single point with Bader charges (8 atoms, 7×7×7 k-mesh): 28 s on 4 vCPUs (AMD EPYC)."]}}